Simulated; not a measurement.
{"formula": "FeCoSi2", "space_group": "P2_1", "property": "relaxed structure and formation energy", "method": {"name": "r²SCAN", "program": "dft", "known_error": "On magnetic metals in our tests, it missed measured formation enthalpies by 0.08 eV per atom and volumes by 2% on average. Its competing phases and elements may have used one too. Put on one zero, their energies agreed within 0.13 meV per atom in nine of ten, but about one magnetic run in fifty ended in another state."}, "notes": ["A learned potential took the relaxation's first steps, and DFT finished it. No distortion of lower symmetry was looked for, except any that an order of spins or orbitals brings, so the crystal may be unstable against one.", "The hull is built from a list of measured and predicted phases of these elements, in the same method. Most of those were relaxed by a learned potential and then loosely by DFT, which in a few left the potential's cell as it was.", "In our tests the cohesive energies of 22 transition metals missed by 0.4 eV per atom on average, and a compound carries its elements' errors in proportion.", "The states at the Fermi level are averaged over about 0.1 eV.", "A label such as Si1 counts that element's sites, in the structure's order.", "The formation energy is relative to ferromagnetic bcc Fe, ferromagnetic fcc Co (lower in r²SCAN than its usual form) and diamond Si.", "Our list of phases has no other structure of this formula, so none was compared.", "The relaxed crystal is itself among the listed phases, one from the Materials Project.", "r²SCAN puts the magnetic metals Cr, Fe and Co too low in energy beside many of their compounds, so one that has been made can seem unstable, most of all where that element is among its competing phases. In our tests, the formation energies of CoSb, Co₂P, Zr₂Co, HfCo₂, FeGe, FeSi and Cr₃Si lay about 0.1 to 0.2 eV per atom above measured ones, but those of Pt's alloys with Cr or Fe (CrPt₃, FePt, FePt₃ and Fe₃Pt) lay about as far below.", "r²SCAN can give a metal moments that are too large, or that the real one lacks, and can choose the wrong order."], "values": {"formation_energy_eV_per_atom": -0.397, "energy_above_hull_meV_per_atom": 0, "cohesive_energy_eV_per_atom": 5.08, "band_gap_eV": 0.0, "states_at_fermi_level_per_eV_per_atom": 0.14, "unenhanced_sommerfeld_coefficient_mJ_per_K2_per_mol_of_atoms": 0.32, "density_g_per_cm3": 6.63, "volume_Å3_per_atom": 10.7, "magnetic_order": "ferromagnetic", "kind_of_order_is_decided_in_this_method": true, "net_moment_μB_per_formula_unit": 1.05, "dimensions_of_bonding": 3, "is_polar": true, "nearest_neighbours_Å": {"Fe–Si": 2.26, "Co–Si": 2.28}, "neighbours": {"Fe": "7 Si at 2.26 to 2.45 Å, 4 Co (2 at 2.69 and 2 at 2.72 Å) and 2 Fe at 2.72 Å", "Co": "7 Si at 2.28 to 2.47 Å, 2 Co at 2.68 Å and 4 Fe (2 at 2.69 and 2 at 2.72 Å)", "Si1": "3 Fe (1 at 2.26, 1 at 2.31 and 1 at 2.45 Å), 4 Co (2 at 2.30, 1 at 2.46 and 1 at 2.47 Å) and 6 Si at 2.71 to 2.75 Å", "Si2": "3 Co (1 at 2.28, 1 at 2.31 and 1 at 2.46 Å), 4 Fe (2 at 2.31 and 2 at 2.44 Å) and 6 Si at 2.71 to 2.75 Å"}, "lowest_mixture_of_other_formulas": [{"formula": "Fe3CoSi4", "space_group": "R3", "share_of_atoms": 0.667, "formation_energy_eV_per_atom": -0.338, "structure_is_from": "OQMD"}, {"formula": "CoSi", "space_group": "P2_13", "share_of_atoms": 0.333, "formation_energy_eV_per_atom": -0.479, "structure_is_from": "the Materials Project"}], "energy_above_that_mixture_meV_per_atom": -12}, "structure": {"cell": {"a": 4.407, "b": 4.405, "c": 4.409, "beta": 90.22}, "sites": [["Fe", "2a", 0.1415, 0, 0.3872], ["Co", "2a", 0.3626, 0.2793, 0.8924], ["Si", "2a", 0.1563, 0.7995, 0.9045], ["Si", "2a", 0.3416, 0.4836, 0.4113]], "relaxed_in": "r²SCAN", "before_relaxation": {"source": "a calculated one from the Materials Project", "space_group": "P2_1", "cell": {"a": 4.444, "b": 4.438, "c": 4.452, "beta": 90.14}, "sites": [["Fe", "2a", 0.1417, 0, 0.3863], ["Co", "2a", 0.3627, 0.2795, 0.8939], ["Si", "2a", 0.1563, 0.7998, 0.9053], ["Si", "2a", 0.3416, 0.4843, 0.4121]]}}, "notes_on_the_results": {"notes": ["It has no gap, as the valence and conduction bands overlap, by at least 0.39 eV."]}, "run_times": {"relaxation_and_ground_state": ["r²SCAN single point, 2 runs (8 atoms): 13 s (96 k-points, spin-polarised) and 14 s (500 k-points, light settings) on 4 vCPUs (AMD EPYC).", "r²SCAN single point, 18 runs (spin-polarised): from 8 s (8 atoms, 432 k-points, light settings) to 36 s (16 atoms, 300 k-points, light settings) on 16 vCPUs (AMD EPYC), summing to 4.8 min.", "r²SCAN relaxation, 4 runs (spin-polarised): from 18 s (8 atoms, 432 k-points, 6 steps) to 33 s (16 atoms, 210 k-points, 6 steps) on 16 vCPUs (AMD EPYC), summing to 95 s.", "r²SCAN single point, 10 runs (spin-polarised): from 29 s (8 atoms, 500 k-points, light settings) to 67 s (8 atoms, 1,008 k-points) on 16 vCPUs (AMD EPYC), summing to 7.2 min.", "r²SCAN relaxation, with its SCF unconverged (8 atoms, 432 k-points, spin-polarised, 3 steps): 10 min on 16 vCPUs (AMD EPYC).", "r²SCAN relaxation (8 atoms, 432 k-points, spin-polarised, 2 steps): 4.8 min on 16 vCPUs (AMD EPYC).", "r²SCAN single point with band energies, 6 runs (8 atoms, 1,008 k-points, spin-polarised): from 43 s (bands at 16 k-points) to 99 s (bands at 793 k-points) on 16 vCPUs (AMD EPYC), summing to 7.9 min.", "Together these used 9.8 vCPU-hours."]}}